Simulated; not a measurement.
{"formula": "Hf5Fe4Co", "space_group": "P4/mmm", "property": "orbital make-up of the electronic states", "method": {"name": "r²SCAN, with Löwdin's projections of the states", "program": "our DFT code", "known_error": "In our tests on 61 crystals, our DFT code and VASP agreed within 0.05 eV on a centre and 1 point on a share nine times in ten, but another choice of orbitals often changes a share by 10 to 60% of itself, and typically moves a centre by 0.1 eV, or by 0.3 for an early metal's d and 0.7 for a metal's p."}, "notes": ["Our DFT code projects the states on free atoms' orbitals, made orthogonal by Löwdin's method, and our own script averages over energy, so counts and shares are approximate.", "A shell's centre is the mean energy of the middle 80% of its filled states, over all its element's atoms, and its marks are the means around their 10% and 90% points. Its count includes its share of the bonds, so a formally empty shell has one too.", "Energies are from the Fermi level, and states are counted down to −12 eV, or −17 for Hf 5d. A shell may have gaps between its marks, so its centre is a mean and needn't be a level. Weight in a distant band can pull a mark far out, and the centre too.", "Densities of states are of both spins, and are converged to about 5%, except beside narrow peaks and in dips. Those at the Fermi level are averaged over about 0.1 eV, so beside a steep edge they take in its tail.", "The rest of the states lies in shells that aren't named, such as most elements' outer s, or in no orbital, as between the atoms. Most metals' empty p shells aren't projected on, so their neighbours' counts and shares take in part of that weight.", "These states are calculated without spin–orbit coupling, which would split Hf 5d.", "The remaining notes are on the crystal's structure and ground state.", "r²SCAN puts the magnetic metals Cr, Fe and Co too low in energy beside many of their compounds, so one that has been made can seem unstable, most of all where that element is among its competing phases.", "r²SCAN can give a metal moments that are too large, or that the real one lacks, and can choose the wrong order."], "caution": "The crystal's structure or ground state is in some doubt; see the notes after the results.", "values": {"filled_shells": {"Hf 5d": {"electrons_per_atom": 3.2, "centre_eV": -2.4, "lower_mark_eV": -4.2, "upper_mark_eV": -0.9}, "Fe 3d": {"electrons_per_atom": 6.9, "centre_eV": -1.62, "lower_mark_eV": -3.1, "upper_mark_eV": -0.7}, "Co 3d": {"electrons_per_atom": 7.8, "centre_eV": -2.39, "lower_mark_eV": -3.8, "upper_mark_eV": -1.3}}, "states_at_the_fermi_level_per_eV_per_atom": 0.37, "mean_states_per_eV_per_atom_in_ranges_from_the_fermi_level": {"−1.5 to 0 eV": 1.39, "−0.3 to 0 eV": 0.37, "0 to 0.3 eV": 0.4, "0 to 1.5 eV": 0.67}, "shares_at_the_fermi_level_percent": {"Hf 5d": 38, "Fe 3d": 33, "Co 3d": 8, "the rest": 22}, "states_at_the_fermi_level_per_eV_per_atom_of_its_element": {"Hf 5d": 0.28, "Fe 3d": 0.3, "Co 3d": 0.29}}, "structure": {"cell": {"a": 3.133, "c": 15.803}, "sites": [["Hf", "1a", 0, 0, 0], ["Hf", "2g", 0, 0, 0.1985], ["Hf", "2g", 0, 0, 0.3975], ["Fe", "2h", 0.5, 0.5, 0.0997], ["Fe", "2h", 0.5, 0.5, 0.2995], ["Co", "1d", 0.5, 0.5, 0.5]], "relaxed_in": "r²SCAN", "starting_structure": "a calculated one from the Alexandria database"}, "ground_state": {"method": "r²SCAN", "program": "our DFT code", "energy_above_hull_meV_per_atom": 51, "magnetic_order": "antiferromagnetic"}, "notes_on_the_results": {"notes": ["Within 1.5 eV of the Fermi level the density of states, per eV and atom and averaged over about 0.1 eV, is highest (2.57) at −1.35 eV. It stays above half of that from −2.23 to −0.68 eV, which reaches beyond those 1.5 eV. Within 1.5 eV of the Fermi level it is lowest (0.36) at −0.25 eV.", "The remaining notes are on the crystal's structure and ground state.", "In its magnetic order, a distortion strains the crystal by up to 0.7%, which is averaged out in the structure that is given."]}, "run_times": {"this_property": ["Our DFT code, r²SCAN single point with density of states (20 atoms, 198 k-points, 1,155-point k-mesh for the density of states, spin-polarised): 2.6 min on 16 vCPUs (AMD EPYC)."]}}